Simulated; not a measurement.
{"formula": "WMnP", "space_group": "Pnma", "property": "magnetic moments under pressure", "method": {"name": "r²SCAN, from cells of slightly less and more volume with the shape and atoms relaxed, at 0 K", "program": "dft", "known_error": "In our tests of r²SCAN on three strongly magnetic metals, the net moment's fall with pressure was within 12% of the measured one in two of them, but three times too small in YFe₂, and in 29 crystals whose d ln m/d ln V was 1 or more, another meta-GGA found no magnetic order in half, and typically differed by a factor of two in the rest."}, "notes": ["r²SCAN can give V, Cr or Mn moments that are too large, or that the real metal lacks, and may then make it far too soft. In one test, on ten metals in which a third or more of the atoms were of those elements and had at least 1 μB, three bulk moduli were 24 to 43% below the measured ones, and the rest within 18%.", "The values leave out spin–orbit coupling.", "The remaining notes are on the crystal's structure and ground state.", "r²SCAN can give a metal moments that are too large, or that the real one lacks, and can choose the wrong order."], "structure": {"cell": {"a": 5.793, "b": 3.733, "c": 6.98}, "sites": [["W", "4c", 0.0408, 0.25, 0.1681], ["Mn", "4c", 0.1382, 0.25, 0.5543], ["P", "4c", 0.2534, 0.25, 0.865]], "relaxed_in": "r²SCAN", "starting_structure": "a calculated one from the Alexandria database"}, "values": {"log_moment_slope_with_log_volume": 2.49, "hydrostatic_bulk_modulus_GPa": 220}, "ground_state": {"method": "r²SCAN", "program": "dft", "energy_above_hull_meV_per_atom": 107, "magnetic_order": "antiferromagnetic"}, "notes_on_the_results": {"notes": ["With 2% less and more volume (steps of 0.02 in ln V), and the shape and atoms relaxed, in the same magnetic order, the pressure changes by +4.62 and −4.20 GPa, which is a bulk modulus of 220 GPa. Each 1% of volume changes a by 0.26%, b by 0.34% and c by 0.41%.", "The integral of the spin density's size, which is 0.93 μB per atom, changes by −5.15% when squeezed and by +4.80% when stretched, so d ln m/d ln V is 2.49."]}, "run_times": {"this_property": ["r²SCAN relaxation in a fixed cell, 8 runs (12 atoms, 540 k-points, spin-polarised): from 30 s (2 steps) to 48 s (4 steps) on 16 vCPUs (AMD EPYC), summing to 5.1 min."]}}